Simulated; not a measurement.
{"formula": "Co3Se4", "space_group": "Fd-3m", "property": "refractive index and optical absorption", "method": {"name": "r²SCAN by independent particles, moved to HSE06's gap, without excitons, local fields, phonons or spin–orbit coupling", "program": "dft", "known_error": "We have no test on magnets, and in our tests on 54 other crystals with direct gaps over 1.2 eV, it missed the refractive index measured below the gap by 3% on average."}, "notes": ["HSE06 can open a false gap in a magnetic chalcogenide, pnictide or intermetallic compound of V, Cr, Fe, Co or Ni that is really a metal, or make a real gap far too wide: in one of our tests three times the measured one.", "The onsets share the error of HSE06's gap. In our tests on 44 magnetic insulators of 3d metals, HSE06 missed the measured gap, mostly an edge of absorption, by 0.7 eV on average, and was usually too wide.", "Coordinates of k are in the reciprocal axes of the conventional cell.", "The remaining notes are on the crystal's structure and ground state.", "r²SCAN's large moments can open a gap in a chalcogenide or pnictide of Fe, Co or Ni that is really a metal, as FeSe is, though a real gap may also be over twice as wide.", "r²SCAN can choose the wrong magnetic order, or give one to a crystal that really has none."], "caution": "Some of these results are doubtful; see the notes after them.", "structure": {"origin_choice": 2, "cell": {"a": 9.983}, "sites": [["Co", "8a", 0.125, 0.125, 0.125], ["Co", "16d", 0.5, 0.5, 0.5], ["Se", "32e", 0.2618, 0.2618, 0.2618]], "relaxed_in": "r²SCAN", "starting_structure": "a calculated one from the Materials Project"}, "values": {"refractive_index_at_long_wavelengths": 4.08, "electronic_permittivity": 16.7, "refractive_index_at_589_nm": 3.93, "abbe_number": null, "onset_of_direct_absorption_at_1_per_μm_eV": 1.81, "onset_above_band_gap_eV": 0.62, "onset_of_direct_absorption_at_10_per_μm_eV": 1.85, "direct_absorption_at_589_nm_per_μm": 110, "efficiency_of_an_ideal_solar_cell_0.5_μm_thick_by_direct_absorption_percent": 15.6}, "ground_state": {"method": "r²SCAN", "program": "dft", "energy_above_hull_meV_per_atom": 0, "magnetic_order": "antiferromagnetic", "kind_of_order_is_decided_in_this_method": false}, "notes_on_the_results": {"notes": ["Every transition is moved up by 1.23 eV, which makes the least direct gap 1.81 eV, as in HSE06. The band gap in HSE06 is 1.19 eV, and without phonons nothing is absorbed between the two.", "The transition across r²SCAN's least direct gap, at a point near k = (1, 0.25, 0), is weak: its Kane energy 2|p|²/m is 0.11 eV, as a mean over polarisations. The first transition at that point whose mean Kane energy is 1 eV or more lies 2.60 eV higher. But absorption is strong just above that gap, so the transition across the least direct gap doesn't describe the edge.", "Up to 9 eV, the mean ε₂, smoothed, has peaks of 48 at 2.0 eV and 16 at 3.9 eV.", "Light of 589 nm lies above the direct gap, so the index there is the real part of a complex one, which we haven't tested and which can change fast with the wavelength. The index doesn't rise from 656 nm to 486, where it is 8.95 and 2.97, so it has no Abbe number.", "Sunlight (AM1.5G) offers 40.7 mA/cm² above the band gap of 1.19 eV, of which a film 500 nm thick on a mirror, with no reflection at its front, absorbs 19.4 by direct transitions. With only the radiative loss of a perfect absorber with that gap, a film's efficiency would be 15.6%. With so indirect a gap a real film also absorbs with a phonon's help, as silicon does, and could be far more efficient. That is as uncertain as the absorption near the edge.", "The shift exceeds the gap that it corrects, so the strength of the absorption near the edge is uncertain. Where that absorption is strong, the index is uncertain too, even at long wavelengths. In a magnet one shift for all transitions is crude, and those within an ion's own shell, which colour many such crystals, are missing.", "The remaining notes are on the crystal's structure and ground state.", "The magnetic order is undecided, since the states that were compared may fill their orbitals differently."]}, "run_times": {"this_property": ["HSE06 single point with band energies (14 atoms, 3×3×3 k-mesh, bands at 3 k-points, spin-polarised): 73 s on 16 vCPUs (AMD EPYC).", "r²SCAN single point with independent-particle optics, 2 runs (14 atoms, 6×6×6 k-mesh, spin-polarised): 66 s (1 k-point for the optics, 50 empty bands) and 11 min (80 empty bands) on 4 vCPUs (AMD EPYC).", "Together these used 69 vCPU-minutes."]}}